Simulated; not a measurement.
{"formula": "CaY3Ru2", "space_group": "P4/mmm", "property": "plasma frequency and Fermi velocity", "method": {"name": "r²SCAN", "program": "The DFT code and BoltzTraP2 26.3.1", "known_error": "In our tests on 28 metals, its plasma frequencies missed the measured ones by 13% in the median and were mostly too high, most of all in the magnets Fe and FeSn, at 1.7 and 2.6 times the measured."}, "notes": ["BoltzTraP2 interpolated the bands from 144 irreducible k-points. The sums over the Fermi surface are at 300 K, without spin–orbit coupling. The plasma frequency is Drude's, unscreened. All electrons are taken to have one mean free path λ, which isn't calculated. Correlations that make electrons heavier are left out."], "structure": {"cell": {"a": 3.44, "c": 12.872}, "sites": [["Ca", "1a", 0, 0, 0], ["Y", "1d", 0.5, 0.5, 0.5], ["Y", "2h", 0.5, 0.5, 0.243], ["Ru", "2g", 0, 0, 0.3627]], "relaxed_in": "r²SCAN", "starting_structure": "a calculated one from the Alexandria database"}, "values": {"plasma_frequency_eV": 3.83, "rms_fermi_velocity_1e5_m_per_s": 4.81, "resistivity_times_mean_free_path_1e-16_ohm_m2": 17.4, "lowest_plasma_frequency_eV": 3.36, "highest_plasma_frequency_eV": 4.62, "resistivity_times_mean_free_path_along_best_axis_1e-16_ohm_m2": 11.8, "resistivity_times_mean_free_path_along_worst_axis_1e-16_ohm_m2": 22.8}, "ground_state": {"method": "r²SCAN", "program": "dft", "energy_above_hull_meV_per_atom": 25, "magnetic_order": "none"}, "notes_on_the_results": {"notes": ["The plasma frequency is 3.36 eV in the ab plane and 4.62 along c, with a root mean square of 3.83. On their own k-mesh, these sums have 0.61 states per eV and atom at the Fermi level.", "The resistivity times λ is 22.8 × 10⁻¹⁶ Ω m² in the ab plane and 11.8 along c, with a harmonic mean of 17.4."]}, "run_times": {"this_property": ["r²SCAN single point with band energies, 2 runs (6 atoms, 288 k-points): 16 s (bands at 63 k-points) and 21 s (bands at 144 k-points) on 4 vCPUs (AMD EPYC).", "r²SCAN single point with band energies (6 atoms, 288 k-points, bands at 320 k-points): 11 s on 16 vCPUs (AMD EPYC).", "BoltzTraP2, band interpolation and Boltzmann transport, 2 runs (6 atoms): 4 s (6 bands, 63 irreducible k-points) and 5 s (7 bands, 144 irreducible k-points) on 4 vCPUs (AMD EPYC).", "Together these used 6.0 vCPU-minutes."]}}